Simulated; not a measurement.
{"formula": "PbVBr4", "space_group": "C2/m", "property": "refractive index and optical absorption", "method": {"name": "r²SCAN+U+rVV10 by independent particles, moved to HSE06's gap, without excitons, local fields, phonons or spin–orbit coupling", "program": "dft", "known_error": "We have no test on magnets, and in our tests on 54 other crystals with direct gaps over 1.2 eV, it missed the refractive index measured below the gap by 3% on average."}, "notes": ["In a magnet one shift for all transitions is crude, and those within an ion's own shell, which colour many such crystals, are missing. Local fields would lower the index and the absorption most for light polarised perpendicular to its layers. In our tests on four layered semiconductors, that index less the one within the layers was 0.2 to 0.6 too high, so a large birefringence may be half the real one, and a small one many times too small or of the wrong sign. If p, d or f levels of Pb form a band edge, spin–orbit coupling mixes them, which can brighten a weak or forbidden transition, though not one that parity forbids, and can shrink the spread between polarisations.", "The onsets share the error of HSE06's gap. In our tests on 44 magnetic insulators of 3d metals, HSE06 missed the measured gap, mostly an edge of absorption, by 0.7 eV on average, and was usually too wide.", "Coordinates of k are in the reciprocal axes of the conventional cell.", "The remaining notes are on the crystal's structure and ground state.", "In our tests on five chlorides and bromides, the gap in r²SCAN with a U was up to 1.5 eV too narrow.", "With spin–orbit coupling a gap in r²SCAN+U+rVV10 is usually too narrow, so it needn't be nearer the real one than the gap without.", "r²SCAN+U+rVV10 can choose the wrong magnetic order, or give one to a crystal that really has none."], "caution": "Some of these results are doubtful; see the notes after them.", "structure": {"cell": {"a": 12.559, "b": 4.016, "c": 7.323, "beta": 102.27}, "sites": [["Pb", "2a", 0, 0, 0], ["V", "2d", 0, 0.5, 0.5], ["Br", "4i", 0.12, 0, 0.4039], ["Br", "4i", 0.367, 0, 0.1625]], "relaxed_in": "r²SCAN+U+rVV10 (U = 1 eV on V)", "starting_structure": "a calculated one from the Alexandria database"}, "values": {"refractive_index_at_long_wavelengths": 2.11, "electronic_permittivity": 4.44, "refractive_index_at_589_nm": 2.19, "refractive_index_at_589_nm_by_polarisation": {"at 23° from a": 2.1, "along b": 2.18, "at 11° from c": 2.27}, "birefringence_at_long_wavelengths": 0.147, "birefringence_at_589_nm": 0.169, "abbe_number": 19, "onset_of_direct_absorption_at_1_per_μm_eV": 3.36, "onset_above_band_gap_eV": 0.38, "onset_of_direct_absorption_at_10_per_μm_eV": 4.66, "direct_absorption_at_589_nm_per_μm": 0, "efficiency_of_an_ideal_solar_cell_0.5_μm_thick_by_direct_absorption_percent": 2.3}, "ground_state": {"method": "r²SCAN+U+rVV10", "program": "dft", "energy_above_hull_meV_per_atom": 52, "magnetic_order": "ferromagnetic", "kind_of_order_is_decided_in_this_method": false}, "notes_on_the_results": {"notes": ["Every transition is moved up by 0.64 eV, which makes the least direct gap 3.00 eV, as in HSE06. The band gap in HSE06 is 2.98 eV, and without phonons nothing is absorbed between the two.", "The transition across r²SCAN+U+rVV10's least direct gap, at a point near k = (0.42, 0, 0), is weak: its Kane energy 2|p|²/m is 0.04 eV, as a mean over polarisations. The first transition at that point whose mean Kane energy is 1 eV or more lies 2.13 eV higher.", "Direct absorption that is under 1 per μm, but can still matter in a thick piece, begins at the least direct gap of 3.00 eV.", "Some polarisation reaches 1 per μm at 3.23 eV, and at 3.50 eV all of them do, a spread of 0.28 eV. The first polarisation lies at 41° from a and the last at 9° from c, 70° apart.", "Up to 10 eV, the mean ε₂, smoothed by 0.1 eV, has peaks of 0.45 at 3.7 eV and 8.9 at 6.0 eV.", "Sunlight (AM1.5G) offers 2.0 mA/cm² above the band gap of 2.98 eV, of which a film 500 nm thick on a mirror, with no reflection at its front, absorbs 0.9. With only the radiative loss of a perfect absorber with that gap, a film's efficiency would be 2.3%.", "Spin–orbit coupling, which is left out, narrows the band gap by an estimated 0.41 eV, and may move the onsets by as much. The Abbe number would be lower, with the edge so near to blue light. A solar cell's efficiency could be far from this one.", "The remaining notes are on the crystal's structure and ground state.", "The magnetic order is undecided, since the lowest states are too close to rank with confidence.", "The gap depends on the order: in r²SCAN+U+rVV10 and on the same k-points, another state, with opposed spins and no net moment, has a gap that is 0.13 eV wider."]}, "run_times": {"this_property": ["HSE06 single point with band energies (6 atoms, 45 k-points, bands at 8 k-points, spin-polarised): 28 s on 16 vCPUs (Intel Xeon).", "r²SCAN+U+rVV10 single point with independent-particle optics (6 atoms, 288 k-points, 67 bands, k·p interpolation between the k-points, spin-polarised): 40 s on 16 vCPUs (Intel Xeon).", "r²SCAN+U+rVV10 single point with independent-particle optics (6 atoms, 288 k-points, 1 k-point for the optics, 17 empty bands, spin-polarised): 35 s on 16 vCPUs (Intel Xeon).", "Together these used 27 vCPU-minutes."]}}